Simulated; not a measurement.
{"formula": "Pd2CrSe4", "space_group": "P4_122", "property": "band gap", "method": {"name": "HSE06, without phonons or spin–orbit coupling", "program": "dft", "known_error": "In our tests HSE06 left no gap in two magnets that are measured to have one of about 1 eV or more."}, "notes": ["The calculation keeps the crystal's symmetry, so it could miss a gap that needs orbitals or charges to order, or atoms to pair.", "The remaining notes are on the crystal's structure and ground state.", "Without a U, r²SCAN can turn an insulating sulfide or selenide with moments into a metal, as r²SCAN did GaV₄S₈ in our tests, though most such metals had no gap in HSE06 either.", "r²SCAN can give a metal moments that are too large, or that the real one lacks, and can choose the wrong order."], "caution": "The crystal's structure or ground state is in some doubt; see the notes after the results.", "structure": {"cell": {"a": 7.426, "c": 10.536}, "sites": [["Pd", "4a", 0, 0.2565, 0], ["Pd", "4c", 0.2421, 0.2421, 0.375], ["Cr", "4b", 0.5, 0.2561, 0], ["Se", "8d", 0.0247, 0.2514, 0.7608], ["Se", "8d", 0.2521, 0.4867, 0.9895]], "relaxed_in": "r²SCAN", "starting_structure": "a calculated one from the Alexandria database"}, "values": {"band_gap_eV": 0.0}, "ground_state": {"method": "r²SCAN", "program": "dft", "energy_above_hull_meV_per_atom": 43, "band_gap_eV": 0.0, "magnetic_order": "antiferromagnetic", "kind_of_order_is_decided_in_this_method": false}, "notes_on_the_results": {"notes": ["The remaining notes are on the crystal's structure and ground state.", "The magnetic order is undecided, since the lowest states are too close to rank with confidence."]}, "run_times": {"this_property": ["HSE06 single point with band energies, 2 runs (56 atoms, 4 k-points, bands at 3 k-points, spin-polarised): 38 to 44 min each on 32 vCPUs (Intel Xeon).", "PBEsol+U single point, 6 runs (56 atoms, 2 k-points, spin-polarised): 48 to 74 s each on 4 vCPUs (Intel Xeon), summing to 6.0 min.", "PBEsol+U search for the lowest filling of the orbitals (56 atoms, 2 k-points, spin-polarised, light settings): 96 s on 4 vCPUs (Intel Xeon).", "Together these used 44 vCPU-hours."]}}